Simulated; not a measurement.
{"formula": "AmOS", "space_group": "Cmce", "property": "relaxed structure and formation energy", "method": {"name": "r²SCAN", "program": "dft", "known_error": "On compounds of Pa to Cm in our tests, with or without rVV10, it missed over 50 measured formation enthalpies by 0.07 to 0.08 eV per atom and 147 volumes by 2.2% on average."}, "notes": ["DFT took every step of the relaxation. No distortion of lower symmetry was looked for, except any that an order of spins or orbitals brings, so the crystal may be unstable against one.", "The values with spin–orbit coupling rest on a further run, with no atom moved and the spins started along c. All the others leave it out. With Pa to Cm we haven't tested the coupling's effect on the formation energy against measurement, and it can differ much between functionals and between programs.", "The hull is built from a list of measured and predicted phases of these elements, in the same method. Most of those were relaxed by a learned potential and then loosely by DFT, which in a few left the potential's cell as it was.", "In our tests the cohesive energies of Th to Cm missed by up to 1 eV per atom.", "The density takes Am's mass number as 243.", "Nearly all the compounds of Am from which the hull is built are copies of like elements' compounds, so a missing competing phase is likelier than usual.", "A partly filled 5f shell has several states in r²SCAN, and a calculation can end in one that is up to 0.1 eV per atom above the lowest, with another gap and another ranking of the magnetic orders. In our tests against measurement, r²SCAN bound trivalent americium too weakly, by about 0.8 eV for each Am atom, and tetravalent by 0.4. So it can make americium divalent where it really isn't.", "The moments on americium are the spins alone, without the orbital moment. In trivalent americium, the usual kind, the orbital moment cancels the spin, so americium may really have no moment.", "Americium has no stable isotope, so this crystal is radioactive.", "Its two gaps alone don't show whether spin–orbit coupling has inverted the bands.", "With spin–orbit coupling a gap in r²SCAN is usually too narrow, unless the bands are inverted, so it needn't be nearer the real one than the gap without.", "r²SCAN can choose the wrong magnetic order, or give one to a crystal that really has none."], "values": {"formation_energy_eV_per_atom": -2.439, "energy_above_hull_meV_per_atom": 6, "cohesive_energy_eV_per_atom": 5.13, "band_gap_eV": 0.55, "gap_is_direct": false, "least_direct_gap_eV": 0.6, "density_g_per_cm3": 9.08, "volume_Å3_per_atom": 17.74, "magnetic_order": "antiferromagnetic", "kind_of_order_is_decided_in_this_method": true, "net_moment_μB_per_formula_unit": 0.0, "formation_energy_with_spin_orbit_eV_per_atom": -2.485, "band_gap_with_spin_orbit_eV": 0.32, "dimensions_of_bonding": 3, "is_polar": false, "nearest_neighbours_Å": {"S–S": 2.1, "Am–O": 2.34}, "neighbours": {"Am": "4 O (2 at 2.34 and 2 at 2.35 Å) and 4 S at 3.05 Å", "O": "4 Am (2 at 2.34 and 2 at 2.35 Å)", "S": "1 S at 2.10 Å and 4 Am at 3.05 Å"}, "shortest_distances_of_other_pairs_Å": {"Am–Am": 3.71}, "lowest_mixture_of_other_formulas": [{"formula": "Am2O2S", "space_group": "P-3m1", "share_of_atoms": 0.833, "formation_energy_eV_per_atom": -2.934, "structure_is_by_analogy": true}, {"formula": "S", "share_of_atoms": 0.167}], "energy_above_that_mixture_meV_per_atom": 6}, "structure": {"cell": {"a": 12.866, "b": 5.753, "c": 5.754}, "sites": [["Am", "8d", 0.159, 0, 0], ["O", "8e", 0.25, 0.2491, 0.25], ["S", "8f", 0, 0.1287, 0.6288]], "relaxed_in": "r²SCAN", "before_relaxation": {"source": "a guess, made by putting other elements into another crystal's structure, with its cell estimated from like compounds, by learned potentials and a fit to DFT's volumes", "space_group": "Cmce", "cell": {"a": 12.977, "b": 5.733, "c": 5.73}, "sites": [["Am", "8d", 0.1642, 0, 0], ["O", "8e", 0.25, 0.2478, 0.25], ["S", "8f", 0, 0.1271, 0.6269]]}}, "notes_on_the_results": {"notes": ["Through its 4 O and 4 S, Am shares a face with 1 Am, edges with 8 Am, and corners with 4 Am.", "The formation energy is relative to distorted double hcp Am (antiferromagnetic in r²SCAN, unlike the real metal), O₂ molecules and orthorhombic S₈.", "Another structure of this formula, one built by analogy with a form of UOS, in space group P4/nmm, lies 136 meV per atom above the crystal.", "The relaxed crystal is itself among the listed phases, one built by analogy with a form of PrOS.", "The band gap is indirect, from a point near k = (1, 0.26, 0) to a point near k = (0.04, 0.51, 0.42). The least direct gap lies at a point near k = (0.04, 0.43, 0.02). r²SCAN puts the filled 5f levels of americium too high and the empty ones too low, so the real gap may be much wider than r²SCAN's. Here k is in the reciprocal axes of the conventional cell."]}, "run_times": {"relaxation_and_ground_state": ["r²SCAN single point, 14 runs (spin-polarised): from 39 s (24 atoms, 36 k-points, light settings) to 1.9 min (12 atoms, 75 k-points, light settings) on 4 vCPUs (Intel Xeon), summing to 15 min.", "r²SCAN single point, 9 runs (spin-polarised): from 13 s (24 atoms, 36 k-points, light settings) to 67 s (12 atoms, 200 k-points) on 16 vCPUs, summing to 4.9 min.", "r²SCAN relaxation (12 atoms, 200 k-points, spin-polarised, 7 steps): 2.6 min on 16 vCPUs (Intel Xeon).", "r²SCAN single point with band energies, 2 runs (12 atoms, 200 k-points, spin-polarised): 92 s (bands at 46 k-points) and 97 s (bands at 127 k-points) on 16 vCPUs (Intel Xeon).", "r²SCAN single point with band energies (12 atoms, 75 k-points, bands at 15 k-points, spin-polarised): 1.7 min on 4 vCPUs (Intel Xeon).", "r²SCAN+SOC single point with band energies, 2 runs (12 atoms, 75 k-points): 3.8 min (bands at 15 k-points) and 9.0 min (with a search for the band edges over many further k-points) on 16 vCPUs (Intel Xeon).", "Together these used 7.4 vCPU-hours."]}}